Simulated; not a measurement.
{"formula": "BaAgF5", "space_group": "P-1", "property": "electric field gradients and quadrupole couplings", "method": {"name": "r²SCAN", "program": "dft", "known_error": "In our tests on 74 crystals, 83 quadrupole couplings of various elements lay typically 10% from the measured ones, and within 25% four times in five, though small ones can be far off."}, "notes": ["The gradients are for atoms at rest. Vzz is the tensor's principal value of largest size. A coupling is the size of eQVzz/h, for the isotope's tabulated quadrupole moment Q (Stone, IAEA, INDC(NDS)-0833, 2021). A site's number counts its element's sites in the structure's order.", "The remaining notes are on the crystal's structure and ground state.", "In our tests on oxides and fluorides of Cu or Ag that is beyond divalent, the gap in r²SCAN was typically 45 to 65% narrower than HSE06's, which may itself be too wide."], "structure": {"cell": {"a": 4.646, "b": 6.231, "c": 7.628, "alpha": 89.76, "beta": 104.97, "gamma": 91.71}, "sites": [["Ag", "2i", -0.0047, 0.295, 0.1582], ["Ba", "2i", 0.3233, 0.2053, 0.6689], ["F", "2i", 0.2034, 0.9856, 0.3686], ["F", "2i", 0.2179, 0.4937, 0.3455], ["F", "2i", 0.2525, 0.8906, 0.0208], ["F", "2i", 0.2475, 0.3624, -0.0024], ["F", "2i", 0.2719, 0.7484, 0.6883]], "relaxed_in": "r²SCAN", "starting_structure": "a guess, made by putting other elements into another crystal's structure, and relaxing or resizing it with learned potentials"}, "values": {"sites": {"Ag": {"Vzz_1e21_V_per_m2": -26.1, "asymmetry": 0.06}, "Ba": {"Vzz_1e21_V_per_m2": 9.24, "asymmetry": 0.39, "Vzz_axis": "at 87° to its shortest bond (to F)", "isotope": "137Ba", "quadrupole_coupling_size_MHz": 52.7, "highest_NQR_line_MHz": 27.0}, "F1": {"Vzz_1e21_V_per_m2": -0.69, "asymmetry": 0.63}, "F2": {"Vzz_1e21_V_per_m2": 18.0, "asymmetry": 0.06}, "F3": {"Vzz_1e21_V_per_m2": 23.0, "asymmetry": 0.14}, "F4": {"Vzz_1e21_V_per_m2": 20.1, "asymmetry": 0.03}, "F5": {"Vzz_1e21_V_per_m2": 21.6, "asymmetry": 0.12}}}, "ground_state": {"method": "r²SCAN", "program": "dft", "energy_above_hull_meV_per_atom": 7, "magnetic_order": "none"}, "run_times": {"this_property": ["r²SCAN single point with electric field gradients (14 atoms, 168 k-points): 8 s on 16 vCPUs (AMD EPYC)."]}}